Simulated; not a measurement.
{"formula": "RuO2", "space_group": "P4_2/mnm", "property": "relaxed structure and ground state", "method": {"name": "r²SCAN0", "program": "dft", "in_general": "The crystal is relaxed with density functional theory in a plane-wave PAW code, using r²SCAN0, a hybrid of r²SCAN with a quarter of exact exchange, with spin. DFT starts from a learned potential's guess (PET-MAD or PET-OMat) where that lies near the starting structure, and from the starting structure too where the guess goes far. A few collinear magnetic orders are tried wherever a moment survives, and the relaxation keeps the starting symmetry unless such an order lowers it. All this is at 0 K, for perfectly ordered crystals, without zero-point energy, spin–orbit coupling, a Hubbard U or long-range dispersion forces. Here r²SCAN relaxes each crystal first and searches its magnetic orders. r²SCAN0 then relaxes it again on a coarser k-mesh, and its energy is corrected to the usual mesh by the change that r²SCAN shows between the two. In HSE06, where we tested it, that leaves an error of about 2 meV per atom in an insulator, and up to 20 in a metal. Where both functionals give a crystal no moments and a gap of over 0.15 eV, and r²SCAN shows that the coarser mesh displaces its structure, that is corrected in the same way."}, "caution": "Some of these results are doubtful; see the notes after them.", "values": {"volume_Å3_per_atom": 10.36, "density_g_per_cm3": 7.11, "formation_energy_eV_per_atom": -1.301, "band_gap_eV": 2.06, "least_direct_gap_eV": 2.1, "magnetic_order": "antiferromagnetic", "net_spin_moment_μB_per_formula_unit": 0.0, "largest_atomic_spin_moment_μB": 1.13}, "structure": {"cell": {"a": 4.48, "c": 3.097}, "sites": [["Ru", "2a", 0, 0, 0], ["O", "4f", 0.3045, 0.3045, 0]], "relaxed_in": "r²SCAN0", "starting_structure": "a measured one from the Crystallography Open Database", "before_relaxation": {"space_group": "P4_2/mnm", "cell": {"a": 4.492, "c": 3.107}, "sites": [["Ru", "2a", 0, 0, 0], ["O", "4f", 0.3058, 0.3058, 0]]}}, "measured": ["Measured at an unlisted temperature: a = 4.492 Å and c = 3.107 Å (Baur and Khan, Acta Crystallographica B, 1971; COD 9007541). The relaxed volume is 0.8% smaller. In the measured cell, the relaxed fractional coordinates put every atom within 0.01 Å of its measured place."], "notes_on_the_results": {"notes": ["Relaxed RuO₂: space group P4_2/mnm, 6 atoms in the primitive cell, 10.36 Å³ per atom, 7.11 g/cm³", "Neighbours: Ru has 6 O (2 at 1.93 and 4 at 1.98 Å) [RuO₆ octahedron, angles 77 to 103°]. O has 3 Ru (1 at 1.93 and 2 at 1.98 Å). The shortest Ru–Ru distance is 3.10 Å.", "Formation energy: −1.301 eV per atom, from hcp Ru (space group P6_3/mmc) and O₂ molecules.", "Magnetism: antiferromagnetic, with no net moment. Spins are parallel out to 3.10 Å, and opposed in all of the Ru–Ru pairs at 3.53 Å and in none at 4.48 Å. The spins form alternating (100) layers, 2.2 Å apart. The moments within atomic spheres, whose radii are about 0.4 of each atom's shortest bond and so grow with it, are Ru ±1.13 μB. This order is the lowest that a search in r²SCAN found from eight collinear starts. r²SCAN0 didn't give both parallel and opposed spins in states that can be compared, so no energy between orders is given. In r²SCAN itself, the best order with opposed spins lies 31 meV per Ru below parallel spins.", "r²SCAN0 began from r²SCAN's result, and ran on a coarser k-mesh. r²SCAN makes this crystal a metal, unlike r²SCAN0, so it can't correct the energy for that mesh, which may leave it off by a few meV per atom.", "r²SCAN had relaxed the crystal to 10.48 Å³ per atom.", "Band gap (r²SCAN0): 2.06 eV, indirect, from a point near k = (0.24, 0.24, 0.23) to Γ. The least direct gap is 2.10 eV, at a point near k = (0.4, 0.4, 0). Here k is in the reciprocal axes of the conventional cell. On this structure r²SCAN has no gap."]}, "run_times": {"this_calculation": ["r²SCAN single point, 21 runs: from 3 s (6 atoms, 300 k-points, light settings) to 2.2 min (12 atoms, 160 k-points, spin-polarised, light settings) on 4 vCPUs, summing to 10 min.", "r²SCAN relaxation (6 atoms, 588 k-points, 6 steps): 14 s on 4 vCPUs (AMD EPYC).", "r²SCAN relaxation, 2 runs (6 atoms, 5 steps): 11 s (1,408 k-points) and 23 s (588 k-points, spin-polarised) on 16 vCPUs.", "r²SCAN+U single point, 22 runs: from 2 s (6 atoms, 180 k-points, light settings) to 54 s (6 atoms, 144 k-points, spin-polarised) on 4 vCPUs, summing to 4.4 min.", "r²SCAN+U single point (24 atoms, 64 k-points, spin-polarised, light settings): 6 s on 16 vCPUs (AMD EPYC).", "r²SCAN+U search for the lowest filling of the orbitals, 2 runs (6 atoms, 54 k-points, spin-polarised, light settings): 3 to 73 s each on 4 vCPUs.", "r²SCAN0 single point, 11 runs (6 atoms, 250 k-points): from 17 s to 6.2 min (spin-polarised) on 16 vCPUs, summing to 24 min.", "PBEsol+U single point, 17 runs (6 atoms, 54 k-points, spin-polarised): 2 to 25 s each on 4 vCPUs, summing to 1.8 min.", "PBEsol+U search for the lowest filling of the orbitals, 3 runs (6 atoms, 54 k-points, spin-polarised, light settings): 8 s to 2.0 min each on 4 vCPUs, summing to 2.3 min.", "r²SCAN0 relaxation, 2 runs (6 atoms, 250 k-points, spin-polarised): 2.1 min (4 steps) and 4.7 min (5 steps) on 16 vCPUs.", "r²SCAN single point with band energies (6 atoms, 1,408 k-points, bands at 527 k-points, spin-polarised): 32 s on 16 vCPUs (Intel Xeon).", "r²SCAN0 single point with band energies (6 atoms, 250 k-points, bands at 6 k-points, spin-polarised): 71 s on 16 vCPUs (AMD EPYC).", "Together these used 10 vCPU-hours."]}}